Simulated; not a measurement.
{"formula": "Sr2Sn", "space_group": "Fm-3m", "property": "spin–orbit splittings at the band edges", "method": {"name": "r²SCAN with spin–orbit coupling", "program": "dft", "known_error": "In our tests on 11 semiconductors with no atom heavier than tellurium, r²SCAN's split-off energies were typically 5% under the measured ones (in Carrier and Wei, arXiv:cond-mat/0403409), while its gaps are usually too narrow, and its spin splittings have had only one test against measurement (Sakano et al., arXiv:1205.3005)."}, "notes": ["The bands, and so the gap, were made self-consistent with spin–orbit coupling, with no atom moved.", "The crystal has an inversion, which with time reversal keeps every level twofold, so no band's spins are split."], "structure": {"cell": {"a": 8.009}, "sites": [["Sr", "8c", 0.25, 0.25, 0.25], ["Sn", "4a", 0, 0, 0]], "relaxed_in": "r²SCAN", "starting_structure": "a calculated one from the Alexandria database"}, "values": {"r²SCAN_gap_without_the_coupling_eV": 0.71, "r²SCAN_gap_with_the_coupling_eV": 0.65, "valence_top_at": "X", "conduction_bottom_at": "X", "valence_spin_splitting_meV": 0, "valence_spin_splitting_coefficient_α_eV_Å": 0, "conduction_spin_splitting_meV": 0, "conduction_spin_splitting_coefficient_α_eV_Å": 0}, "ground_state": {"method": "r²SCAN", "program": "dft", "energy_above_hull_meV_per_atom": 16, "magnetic_order": "none"}, "notes_on_the_results": {"notes": ["Without the coupling, neither edge is a threefold level that lies clear of the other bands, so no split-off energy is given.", "The remaining notes are on the crystal's structure and ground state.", "The crystal lies 16 meV per atom above another structure of this formula, a measured one (COD 1528200) in space group Pnma.", "At its size, the gap in r²SCAN is typically 20 to 40% too narrow, by our tests, and can be under half the real one."]}, "run_times": {"this_property": ["r²SCAN+SOC single point with band energies (3 atoms, 5×5×5 k-mesh, with a search for the band edges over many further k-points): 6 s on 16 vCPUs (AMD EPYC)."]}}